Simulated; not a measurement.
{"formula": "Ca2Pd5Ga2Al", "space_group": "P4/mbm", "property": "optical response and colour of a metal", "method": {"name": "r²SCAN", "program": "dft", "known_error": "In our tests on 21 metals, its reflectance near 633 nm missed the measured one by 4 percentage points in the median, but by 19 to 28 in copper, TiN and AuAl₂, and in an earlier test by 38 in VN."}, "notes": ["The spectrum is that of independent particles, without local fields or spin–orbit coupling. The free electrons' damping isn't calculated, but taken as 0.1 eV. The transitions between bands are smeared by 0.1 eV, and their lifetimes, which would smooth peaks and dips, are left out.", "A reflectance is a flat surface's at normal incidence, and the colour is that of its mirror reflection in daylight. They and ε are means over polarisations. The film is free-standing and has that mean ε, and the sunlight is AM1.5G. The sphere is far smaller than the wavelength, and a value for a range is a mean over photon energy.", "The lowest plasmon is taken as the first energy at which ε₁ rises through zero with an ε₂ under 2, or under 5 if that zero is sharp. The strongest peak of energy loss can lie far higher. Over 8 eV ε₁ often grazes zero, so the plasmon can be many eV wide, and another zero could have counted. Its energy hasn't been tested against measurement."], "structure": {"cell": {"a": 10.207, "c": 3.344}, "sites": [["Ca", "4g", 0.1737, 0.6737, 0], ["Pd", "2c", 0, 0.5, 0.5], ["Pd", "8j", 0.0573, 0.1963, 0.5], ["Ga", "4g", 0.372, 0.872, 0], ["Al", "2a", 0, 0, 0]], "relaxed_in": "r²SCAN", "starting_structure": "a calculated one from the Alexandria database"}, "values": {"unscreened_plasma_energy_of_free_electrons_eV": 4.04, "least_unscreened_plasma_energy_over_polarisations_eV": 3.72, "polarisation_of_plasmon_and_onset": "along c", "lowest_plasmon_eV": 11.7, "interband_onset_eV": null, "reflectance_percent": {"450 nm": 50, "550 nm": 61, "633 nm": 64, "650 nm": 66}, "permittivity_at_633_nm": {"ε1": -9.4, "ε2": 12}, "interband_ε2": {"0.5 eV": 105, "0.75 eV": 61, "1 eV": 39, "1.25 eV": 29, "1.5 eV": 23, "2 eV": 11, "3 eV": 5.5, "5 eV": 6.2}, "plasmonic_quality_−ε1/ε2_at_633_nm": 0.8, "colour_CIELAB": {"L*": 82, "a*": 0, "b*": 10, "C*": 10}, "sunlight_absorbed_by_an_opaque_piece_percent": 33, "daylight_through_a_10_nm_film_percent": 39, "width_of_hyperbolic_range_eV": 0.0, "absorption_of_a_small_sphere_in_water_um2_per_um3": {"400 to 700 nm": 31, "700 to 1350 nm": 4.5}, "mean_interband_ε2_from_800_to_2500_nm": 47}, "ground_state": {"method": "r²SCAN", "program": "dft", "energy_above_hull_meV_per_atom": 86, "magnetic_order": "none"}, "notes_on_the_results": {"notes": ["The free electrons' plasma energy is 4.04 eV (3.7 across c and 4.6 along c). The plasmon is given for light polarised along c, where the crystal conducts best. That polarisation's ε₁ first rises through zero at 3.54 eV, but with an ε₂ of 4.5 that is too damped to count as a plasmon. With such a loss a zero counts only if its width is under a fifth of its energy, and this one's width is 3.02 eV. The lowest zero that is sharp, or has little loss, is the plasmon at 11.70 eV.", "Up to 8 eV, the mean ε₂ of the transitions between bands has a local peak of 7.3 at 4.2 eV. For light polarised along c, the ε₂ of the transitions between bands is already over 1 at 0.3 eV, the lowest energy that is looked at, so no onset is given. A clear window, in which it stays under 1 just above the plasmon, is looked for only where the plasmon lies under 5 eV.", "At 633 nm, depending on the polarisation, it reflects 61% across c and 71% along c, a contrast of 9 points by the unrounded values.", "Between 0.5 and 5 eV, a small sphere of it in water absorbs with its most prominent peak at 3.11 eV, where its cross-section for each volume is 58 μm² per μm³ and ε is −3.2 + 3.6i for the polarisation that absorbs most. By 5 eV that cross-section has risen further, to 73. The sphere's plasmon needs ε₁ near −3.5 and a small ε₂.", "From 5.62 eV to 6.25 eV, ε₁ is negative for one polarisation and positive for another, and that is the widest of several such stretches. But to count as hyperbolic it has to be larger in size than ε₂ in both, and no such range is 0.05 eV wide. Within that stretch it comes nearest at 6.08 eV, where ε is 0.67 + 4.3i across c and −0.62 + 3.9i along c."]}, "run_times": {"this_property": ["r²SCAN single point with independent-particle optics (20 atoms, 162 k-points, 314 bands, k·p interpolation between the k-points): 18 min on 4 vCPUs (Intel Xeon)."]}}